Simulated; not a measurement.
{"formula": "Sc2AlCrS6", "space_group": "R3", "property": "relaxed structure and formation energy", "method": {"name": "r²SCAN", "program": "dft", "known_error": "On compounds other than oxides and halides in our tests, it missed measured formation enthalpies by 0.06 eV per atom and volumes by 1.6% on average. Its competing phases and elements may have used any of our builds. Put on one zero, their energies agreed within 0.13 meV per atom in nine of ten, but about one magnetic run in fifty ended in another state."}, "notes": ["A learned potential took the relaxation's first steps, and DFT finished it. No distortion of lower symmetry was looked for, except any that an order of spins or orbitals brings, so the crystal may be unstable against one.", "The hull is built from a list of measured and predicted phases of these elements, in the same method. Most of those were relaxed by a learned potential and then loosely by DFT, which in a few left the potential's cell as it was.", "In our tests the cohesive energies of 22 transition metals missed by 0.4 eV per atom on average, and a compound carries its elements' errors in proportion.", "A label such as Sc1 counts that element's sites, in the structure's order.", "Our list of phases has no other structure of this formula, so none was compared.", "r²SCAN can choose the wrong magnetic order, or give one to a crystal that really has none."], "caution": "Some of these results are doubtful; see the notes after them.", "structure": {"cell": {"a": 6.273, "c": 16.842}, "sites": [["Sc", "3a", 0, 0, 0], ["Sc", "3a", 0, 0, 0.4963], ["Al", "3a", 0, 0, 0.1947], ["Cr", "3a", 0, 0, 0.6901], ["S", "9b", 0.0364, 0.3476, 0.265], ["S", "9b", 0.0397, 0.6945, 0.7664]], "relaxed_in": "r²SCAN", "before_relaxation": {"source": "a calculated one from the Alexandria database", "space_group": "R3", "cell": {"a": 6.289, "c": 16.853}, "sites": [["Sc", "3a", 0, 0, 0], ["Sc", "3a", 0, 0, 0.496], ["Al", "3a", 0, 0, 0.1941], ["Cr", "3a", 0, 0, 0.6891], ["S", "9b", 0.0368, 0.3482, 0.2647], ["S", "9b", 0.0398, 0.6966, 0.7661]]}}, "values": {"formation_energy_eV_per_atom": -1.588, "energy_above_hull_meV_per_atom": 94, "cohesive_energy_eV_per_atom": 4.87, "band_gap_eV": 1.4, "gap_is_direct": false, "least_direct_gap_eV": 1.63, "density_g_per_cm3": 3.14, "volume_Å3_per_atom": 19.13, "magnetic_order": "ferromagnetic", "kind_of_order_is_decided_in_this_method": true, "net_moment_μB_per_formula_unit": 3.0, "dimensions_of_bonding": 3, "is_polar": true, "nearest_neighbours_Å": {"Al–S": 2.39, "Cr–S": 2.42, "Sc–S": 2.54}, "neighbours": {"Sc1": "6 S (3 at 2.55 and 3 at 2.56 Å) [ScS₆ octahedron, angles 82 to 101°]", "Sc2": "6 S (3 at 2.54 and 3 at 2.59 Å) [ScS₆ octahedron, angles 81 to 104°]", "Al": "6 S (3 at 2.39 and 3 at 2.51 Å) [AlS₆ octahedron, angles 84 to 98°]", "Cr": "6 S (3 at 2.42 and 3 at 2.48 Å) [CrS₆ octahedron, angles 85 to 94°]", "S1": "1 Al at 2.39 Å, 1 Cr at 2.48 Å and 2 Sc at 2.55 and 2.59 Å", "S2": "1 Cr at 2.42 Å, 1 Al at 2.51 Å and 2 Sc at 2.54 and 2.56 Å"}, "shortest_distances_of_other_pairs_Å": {"Sc–Cr": 3.26, "Sc–Al": 3.28}, "lowest_mixture_of_other_formulas": [{"formula": "Sc2S3", "space_group": "Fddd", "share_of_atoms": 0.5, "formation_energy_eV_per_atom": -2.197, "structure_is_from": "the Materials Project"}, {"formula": "AlCrS3", "space_group": "Pnma", "share_of_atoms": 0.5, "formation_energy_eV_per_atom": -1.166, "structure_is_by_analogy": true}], "energy_above_that_mixture_meV_per_atom": 94}, "notes_on_the_results": {"notes": ["Through its 6 S, Sc1 shares a face with 1 Al, edges with 3 Cr, and corners with 6 Sc (Sc–S–Sc 126 to 128°) and 3 Al. Through its 6 S, Sc2 shares a face with 1 Cr, edges with 3 Al, and corners with 6 Sc (Sc–S–Sc 126 to 128°) and 3 Cr. Through its 6 S, Al shares a face with 1 Sc, edges with 3 Sc, and corners with 3 Sc and 6 Cr. Through its 6 S, Cr shares a face with 1 Sc, edges with 3 Sc, and corners with 3 Sc and 6 Al.", "The formation energy is relative to hcp Sc (ferromagnetic in r²SCAN, unlike the real metal; the moments lower that metal by about 40 meV per Sc atom), fcc Al, antiferromagnetic bcc Cr and orthorhombic S₈.", "The band gap is indirect, from Γ to a point near k = (0.14, 0.3, 1.21). Both edges of the gap belong to the majority spin. The least direct gap within one spin lies at a point near k = (0.15, 0.29, 1.17). Here k is in the reciprocal axes of the conventional cell.", "Without a U, the gap in r²SCAN of a compound with moments on an open d shell can be several times too narrow."]}, "run_times": {"relaxation_and_ground_state": ["The learned potential PET-OMat, first guess at the structure, which DFT may not use (10 atoms): 8 s on 4 vCPUs (Intel Xeon).", "r²SCAN single point, 4 runs: from 7 s (10 atoms, 4×4×4 k-mesh, light settings) to 15 s (20 atoms, 32 k-points, spin-polarised, light settings) on 4 vCPUs (AMD EPYC), summing to 45 s.", "r²SCAN single point, 7 runs (spin-polarised): from 9 s (10 atoms, 6×6×6 k-mesh) to 58 s (40 atoms, 64 k-points) on 16 vCPUs, summing to 2.6 min.", "r²SCAN relaxation (10 atoms, 4×4×4 k-mesh, spin-polarised, 6 steps): 8 s on 16 vCPUs (AMD EPYC).", "r²SCAN single point with band energies, 3 runs (10 atoms, 256 k-points, spin-polarised): from 13 s (bands at 30 k-points) to 18 s (bands at 69 k-points) on 16 vCPUs (AMD EPYC), summing to 45 s.", "Together these used 59 vCPU-minutes."]}}